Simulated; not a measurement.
{"formula": "Zn3Se2S", "space_group": "Cc", "property": "point defect", "of": {"defect": "Al on Zn's site", "site": ["Zn", "4a", 0.0034, 0.2432, 0.513]}, "method": {"name": "r²SCAN supercell at one k-point, searched from several starting structures in PBEsol, corrected for its size, and set against HSE06's band edges", "program": "VASP 6.6.1, with our DFT code for the band edges and the permittivity, and pydefect 0.10.1 for the correction"}, "notes": ["Charges from +1 to −1 were calculated, in a supercell of 48 atoms whose images lie 10.4 Å apart. There, at one mean-value k-point, away from Γ, VASP relaxed 14 defect structures with PBEsol, and then, with r²SCAN, the best at each charge that the defect held. A relaxation stops, often at its first step in the second functional, once it is predicted to gain under 4 meV more in the first or 8 meV in the second, and that gain is counted. One that runs out of steps may have up to 50 meV left. The size correction (after Kumagai and Oba) uses a static permittivity of 9.2. Of three sites it is on the one that is lowest at a charge of +1, by 0.00 and 0.00 eV in PBEsol. Its other charges were started only there, and on another site its levels may differ.", "The remaining notes are on the crystal's structure and ground state.", "The gap in r²SCAN is typically 20 to 30% too narrow, by our tests."], "caution": "Some of these results are doubtful; see the notes after them.", "values": {"host_band_gap_eV": 2.67, "stable_charges": [1, 0], "transition_levels": [{"charges": "+1/0", "above_valence_band_eV": 2.65, "below_conduction_band_eV": 0.03, "kind": "shallow donor"}], "formation_energy_with_fermi_level_at_valence_band_top_eV": {"+1": -1.47, "0": 1.17}, "formation_energy_with_fermi_level_in_mid_gap_eV": -0.14, "growth_for_these_energies": {"favours_the_defect": "most", "chemical_potentials_from_elements_at_0_K_eV": {"Al": -0.28, "Zn": 0.0}, "in_equilibrium_with": ["the phases into which the crystal would decompose, in its place", "elemental Zn", "solid ZnS from the Materials Project", "solid ZnAl₂S₄ from the Materials Project"]}}, "structure": {"cell": {"a": 6.825, "b": 11.823, "c": 6.822, "beta": 109.44}, "sites": [["Zn", "4a", 0, 0.0775, 0], ["Zn", "4a", 0.0034, 0.2432, 0.513], ["Zn", "4a", 0.0186, 0.4165, 0.0135], ["Se", "4a", 0.3817, 0.084, 0.1335], ["Se", "4a", 0.3826, 0.2521, 0.6334], ["S", "4a", 0.3823, 0.4187, 0.1342]], "relaxed_in": "r²SCAN", "starting_structure": "a calculated one from the Alexandria database"}, "ground_state": {"method": "r²SCAN", "program": "our DFT code", "energy_above_hull_meV_per_atom": 5, "magnetic_order": "none"}, "notes_on_the_results": {"notes": ["Aligned by the mean electrostatic potential, HSE06's valence-band top lies 0.36 eV below r²SCAN's, and its conduction-band bottom 0.21 eV above r²SCAN's, whose gap is 2.10 eV with the supercell's settings. Unless it is said below, a deep level stays put while those edges move, so its depth changes by that edge's shift.", "The level (+1/0) is shallow: no deeper state of its electron was found by a search that began in PBEsol, and a hydrogen-like model with a calculated band mass of 0.16 free-electron masses binds it by roughly 0.025 eV.", "At a charge of +1, it has 1 S at 2.29 Å and 3 Se at 2.39 Å, where Zn had 1 S at 2.34 Å and 3 Se at 2.44 Å.", "These energies put the crystal 5 meV per atom above its competing phases of other formulas, which is within the functional's error, so it is taken as level with them, which narrows the chemical potentials' range or fixes them.", "With the Fermi level at the valence-band top, the formation energy is 4.68 eV at a charge of −1. By these runs that charge is never stable, and in a larger cell the defect may not keep it.", "With the Fermi level less than 1.47 eV above the valence-band top its energy is below zero, so it would form until it had pushed the Fermi level back.", "Only the nearest neighbours are listed, so longer bonds may be left out. HSE06 often makes so wide a gap too narrow, by a few tenths of an eV or, in the widest, by over 2 eV, so levels may lie further from one edge or both than is given, and one just inside the true gap may be missed. The edges' error also passes into the formation energies of charged states, and of those with a shallow or localised carrier."], "on_the_method": {"known_error": "Twenty donors' levels were 0.15 eV from measured ones on average, but the seven deeper than 0.1 eV were 0.4 off and the worst 1.4; formation energies were 0.5 eV off for Schottky and Frenkel pairs, nearly all in halides, and a like calculation of neutral oxygen vacancies was 0.8 eV off."}}, "run_times": {"this_property": ["Our DFT code, r²SCAN single point (12 atoms, 36 k-points): 8 s on 4 vCPUs (AMD EPYC 9R45).", "Our DFT code, HSE06 single point with band energies (12 atoms, 36 k-points, bands at 1 k-point): 87 s on 16 vCPUs (AMD EPYC).", "Our DFT code, r²SCAN single point with band energies (12 atoms, 80 k-points, bands at 4 k-points): 19 s on 4 vCPUs (Intel Xeon).", "Our DFT code, r²SCAN DFPT Γ-point phonons, permittivity and Born charges with their ground state (12 atoms, 4×4×4 k-mesh, 6×6×6 k-mesh for the density and further k-points of its own for the field's response): 2.6 min on 16 vCPUs (AMD EPYC).", "pydefect, finite-size charge corrections, 13 runs: 2 to 3 s each on 4 vCPUs (AMD EPYC), summing to 28 s.", "Its runs, timed or not, include those on the perfect crystal, and any on an element, but not those behind its hull of competing phases."]}}